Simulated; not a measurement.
{"formula": "Pb3(PO4)2", "space_group": "R-3m", "property": "refractive index and optical absorption", "method": {"name": "r²SCAN with spin–orbit coupling, by independent particles, with the shift that would give HSE06's gap without the coupling, and without excitons, local fields or phonons", "program": "dft", "known_error": "In our tests it missed 15 measured gaps of compounds of Tl, Pb or Bi by 0.4 eV on average, mostly too low, and eight refractive indices were 4% too high."}, "notes": ["Each transition is smeared by 0.1 eV, which limits how well an onset is placed.", "The remaining notes are on the crystal's structure and ground state.", "The gap in r²SCAN+rVV10 is typically 20 to 30% too narrow, by our tests.", "With spin–orbit coupling a gap in r²SCAN+rVV10 is usually too narrow, so it needn't be nearer the real one than the gap without."], "caution": "The crystal's structure or ground state is in some doubt; see the notes after the results.", "structure": {"cell": {"a": 5.454, "c": 20.163}, "sites": [["Pb", "3a", 0, 0, 0], ["Pb", "6c", 0, 0, 0.2111], ["P", "6c", 0, 0, 0.4042], ["O", "6c", 0, 0, 0.3279], ["O", "18h", 0.1542, 0.8458, 0.5698]], "relaxed_in": "r²SCAN+rVV10", "starting_structure": "a calculated one from the Materials Project"}, "values": {"refractive_index_at_long_wavelengths": 2.09, "electronic_permittivity": 4.39, "refractive_index_at_589_nm": 2.15, "refractive_index_at_589_nm_by_polarisation": {"across c": 2.16, "along c": 2.13}, "birefringence_at_long_wavelengths": 0.021, "birefringence_at_589_nm": 0.027, "abbe_number": 26, "onset_of_direct_absorption_at_1_per_μm_eV": 4.3, "onset_above_band_gap_eV": 0.19, "onset_of_direct_absorption_at_10_per_μm_eV": 5.02, "direct_absorption_at_589_nm_per_μm": 0, "efficiency_of_an_ideal_solar_cell_0.5_μm_thick_by_direct_absorption_percent": 0.0}, "measured": ["Measured on Pb3(PO4)2 (C2/c): refractive index 1.97.", "Measured on Pb3(PO4)2 (hexagonal): refractive index 1.97 (at 589 nm, in the basal plane).", "Measured on Pb3(PO4)2 (hexagonal): refractive index 1.932 (at 589 nm, along c).", "Measured on Pb3(PO4)2 (C2/c): refractive index 1.9364 (single crystal, at 589 nm, along c).", "Measured on Pb3(PO4)2 (C2/c): refractive index 1.9702 (single crystal, at 589 nm, in the basal plane)."], "ground_state": {"method": "r²SCAN+rVV10", "program": "dft", "energy_above_hull_meV_per_atom": 5, "magnetic_order": "none"}, "notes_on_the_results": {"notes": ["Every transition is moved up by 0.75 eV, which without the coupling would make the least direct gap 4.78 eV, as in HSE06. The coupling narrows r²SCAN's least direct gap by 0.48 eV, to 3.55 eV, which the shift makes 4.30 eV. It narrows r²SCAN's band gap by 0.48 eV, and the same change turns the 4.59 eV in HSE06 into 4.12 eV.", "Up to 11 eV, the mean ε₂, smoothed by 0.1 eV, has peaks of 5.4 at 5.5 eV, 5.0 at 6.4 eV, 4.6 at 7.4 eV and 5.3 at 9.0 eV.", "Without the coupling, by the same functional and shift, absorption would reach 1 per μm at 4.78 eV, which is 0.19 eV above its band gap of 4.59 eV; the index at 589 nm would be 2.10; the Abbe number would be 32.0; a film's efficiency would be 0.0%.", "The remaining notes are on the crystal's structure and ground state.", "The crystal's relaxation began in space group C2/m with 13 atoms in the primitive cell, and ended within 0.03 Å of the higher symmetry of space group R-3m.", "The crystal lies 5 meV per atom above another structure of this formula, a measured one (COD 2102242) in space group C2/c."]}, "run_times": {"this_property": ["r²SCAN single point, 2 runs (13 atoms): 7 s (60 k-points) and 17 s (240 k-points) on 4 vCPUs (Intel Xeon).", "r²SCAN single point with band energies, 2 runs (13 atoms, 60 k-points): 7 s (bands at 88 k-points) and 8 s (bands at 115 k-points) on 16 vCPUs (AMD EPYC).", "r²SCAN single point with band energies (13 atoms, 60 k-points, bands at 53 k-points): 13 s on 4 vCPUs (AMD EPYC).", "HSE06 single point with band energies (13 atoms, 30 k-points, bands at 10 k-points): 14 s on 16 vCPUs (AMD EPYC).", "r²SCAN+SOC single point with band energies (13 atoms, 60 k-points, with a search for the band edges over many further k-points): 23 s on 16 vCPUs (AMD EPYC).", "r²SCAN+SOC single point with independent-particle optics (13 atoms, 100 k-points, 2,700-point k-mesh for the optics, 78 empty bands): 44 min on 16 vCPUs (AMD EPYC).", "r²SCAN single point with independent-particle optics (13 atoms, 100 k-points, 2,700-point k-mesh for the optics, 39 empty bands): 2.2 min on 16 vCPUs (AMD EPYC).", "r²SCAN single point with independent-particle optics (13 atoms, 100 k-points, 39 empty bands, k·p interpolation between the k-points): 8.7 min on 4 vCPUs (AMD EPYC).", "Together these used 13 vCPU-hours."]}}